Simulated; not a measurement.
{"formula": "K5ZnO2Te", "space_group": "P4/mmm", "property": "relaxed structure and formation energy", "method": {"name": "r²SCAN+rVV10", "program": "dft"}, "notes": ["A learned potential took the relaxation's first steps, and DFT finished it. No distortion of lower symmetry was looked for, except any that an order of spins or orbitals brings, so the crystal may be unstable against one.", "The values with spin–orbit coupling rest on a further run, with no atom moved and the spins started along c. All the others leave it out.", "The hull is built from a list of measured and predicted phases of these elements, in the same method. Most of those were relaxed by a learned potential and then loosely by DFT, which in a few left the potential's cell as it was.", "The states at the Fermi level are averaged over about 0.1 eV.", "A label such as K1 counts that element's sites, in the structure's order.", "The formation energy is relative to bcc K, hcp Zn, O₂ molecules and trigonal Te.", "Our list of phases has no other structure of this formula, so none was compared.", "r²SCAN+rVV10 can give a metal moments that are too large, or that the real one lacks, and can choose the wrong order."], "caution": "Some of these results are doubtful; see the notes after them.", "structure": {"cell": {"a": 5.362, "c": 9.095}, "sites": [["K", "1a", 0, 0, 0], ["K", "4i", 0, 0.5, 0.2658], ["Zn", "1b", 0, 0, 0.5], ["O", "2g", 0, 0, 0.3046], ["Te", "1c", 0.5, 0.5, 0]], "relaxed_in": "r²SCAN+rVV10", "before_relaxation": {"source": "a calculated one from the Alexandria database", "space_group": "P4/mmm", "cell": {"a": 5.484, "c": 9.308}, "sites": [["K", "1a", 0, 0, 0], ["K", "4i", 0, 0.5, 0.2651], ["Zn", "1b", 0, 0, 0.5], ["O", "2g", 0, 0, 0.3048], ["Te", "1c", 0.5, 0.5, 0]]}}, "values": {"formation_energy_eV_per_atom": -1.239, "energy_above_hull_meV_per_atom": 22, "cohesive_energy_eV_per_atom": 2.85, "band_gap_eV": 0.0, "states_at_fermi_level_per_eV_per_atom": 0.1, "unenhanced_sommerfeld_coefficient_mJ_per_K2_per_mol_of_atoms": 0.22, "density_g_per_cm3": 2.67, "volume_Å3_per_atom": 29.06, "magnetic_order": "ferromagnetic", "kind_of_order_is_decided_in_this_method": false, "net_moment_μB_per_formula_unit": 0.84, "formation_energy_with_spin_orbit_eV_per_atom": -1.237, "band_gap_with_spin_orbit_eV": 0.0, "states_at_fermi_level_with_spin_orbit_per_eV_per_atom": 0.1, "dimensions_of_bonding": 3, "is_polar": false, "nearest_neighbours_Å": {"Zn–O": 1.78, "K–O": 2.7, "K–Te": 3.61}, "neighbours": {"K1": "2 O at 2.77 Å (180° apart), 8 K at 3.61 Å and 4 Te at 3.79 Å [KO₂Te₄ octahedron]", "K2": "2 O at 2.70 Å (165° apart), 2 Zn at 3.42 Å, 2 K at 3.61 Å and 2 Te at 3.61 Å", "Zn": "2 O at 1.78 Å (180° apart)", "O": "1 Zn at 1.78 Å and 5 K (4 at 2.70 and 1 at 2.77 Å) [OZnK₅ octahedron, angles 83 to 97°]", "Te": "12 K (8 at 3.61 and 4 at 3.79 Å) [TeK₁₂ cuboctahedron]"}, "lowest_mixture_of_other_formulas": [{"formula": "K6OTe2", "space_group": "P-3m1", "share_of_atoms": 0.5, "formation_energy_eV_per_atom": -1.239, "structure_is_from": "Alexandria"}, {"formula": "K6ZnO4", "space_group": "P6_3mc", "share_of_atoms": 0.283, "formation_energy_eV_per_atom": -1.388, "structure_is_by_analogy": true}, {"formula": "K2ZnO2", "space_group": "Ibam", "share_of_atoms": 0.16, "formation_energy_eV_per_atom": -1.522, "structure_is_from": "the Materials Project"}, {"formula": "KZn13", "space_group": "Fm-3c", "share_of_atoms": 0.058, "formation_energy_eV_per_atom": -0.1, "structure_is_from": "the Materials Project"}], "energy_above_that_mixture_meV_per_atom": 22}, "notes_on_the_results": {"notes": ["The magnetic order is undecided, since no order with opposed spins was tried.", "Its electrons could fill whole bands, but these overlap the next by at least 0.79 eV."], "on_the_method": {"known_error": "On compounds with a large volume per atom in our tests, it missed measured formation enthalpies by 0.06 eV per atom and volumes by 1.7% on average. Its competing phases and elements may have used any of our builds. Put on one zero, their energies agreed within 0.13 meV per atom in nine of ten, but about one magnetic run in fifty ended in another state."}}, "run_times": {"relaxation_and_ground_state": ["The learned potential PET-MAD, first guess at the structure, which DFT may not use (9 atoms): 13 s on 4 vCPUs (AMD EPYC).", "r²SCAN+rVV10 single point, 5 runs (9 atoms): from 11 s (128 k-points, light settings) to 21 s (384 k-points) on 4 vCPUs (Intel Xeon), summing to 84 s.", "r²SCAN+rVV10 single point (9 atoms, 384 k-points, spin-polarised): 14 s on 16 vCPUs (Intel Xeon).", "r²SCAN+rVV10 relaxation, 2 runs (9 atoms, 150 k-points, 5 steps): 13 s (spin-polarised) and 15 s on 16 vCPUs (Intel Xeon).", "r²SCAN+rVV10 single point with band energies (9 atoms, 384 k-points, bands at 97 k-points, spin-polarised): 17 s on 16 vCPUs (AMD EPYC).", "r²SCAN+rVV10 single point with density of states (9 atoms, 64 k-points, 512-point k-mesh for the density of states, spin-polarised): 11 s on 16 vCPUs (Intel Xeon).", "r²SCAN+rVV10+SOC single point with density of states (9 atoms, 64 k-points, 512-point k-mesh for the density of states): 40 s on 16 vCPUs (Intel Xeon).", "Together these used 36 vCPU-minutes."]}}